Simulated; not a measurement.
{"formula": "LuCuS2", "space_group": "Pnma", "property": "electric field gradients and quadrupole couplings", "method": {"name": "r²SCAN", "program": "dft", "known_error": "In our tests on 74 crystals, 83 quadrupole couplings of various elements lay typically 10% from the measured ones, and within 25% four times in five, though small ones can be far off."}, "notes": ["The gradients are for atoms at rest. Vzz is the tensor's principal value of largest size. A coupling is the size of eQVzz/h, for the isotope's tabulated quadrupole moment Q (Stone, IAEA, INDC(NDS)-0833, 2021). A site's number counts its element's sites in the structure's order.", "Spin–orbit coupling is left out, which can move the gradients at and beside Lu. In our tests it moved some heavy elements' by next to nothing, and Bi's in Bi₂Se₃ by over half.", "The remaining notes are on the crystal's structure and ground state.", "r²SCAN puts Cu's and Ag's filled d levels too high, so such a compound's gap is typically 0.6 to 1.1 eV too narrow, and can close."], "caution": "Some of these results are doubtful; see the notes after them.", "values": {"sites": {"Lu": {"Vzz_1e21_V_per_m2": -1.97, "asymmetry": 0.91, "isotope": "175Lu", "quadrupole_coupling_size_MHz": 166, "highest_NQR_line_MHz": 32.5}, "Cu": {"Vzz_1e21_V_per_m2": -3.24, "asymmetry": 0.18, "Vzz_axis": "towards a neighbouring S", "isotope": "63Cu", "quadrupole_coupling_size_MHz": 17.2, "highest_NQR_line_MHz": 8.66}, "S1": {"Vzz_1e21_V_per_m2": 4.2, "asymmetry": 0.27, "isotope": "33S", "quadrupole_coupling_size_MHz": 7.05, "highest_NQR_line_MHz": 3.57}, "S2": {"Vzz_1e21_V_per_m2": -4.94, "asymmetry": 0.02, "isotope": "33S", "quadrupole_coupling_size_MHz": 8.28, "highest_NQR_line_MHz": 4.14}}}, "structure": {"cell": {"a": 13.124, "b": 3.876, "c": 6.193}, "sites": [["Lu", "4c", 0.1342, 0.25, 0.0009], ["Cu", "4c", 0.4539, 0.25, 0.883], ["S", "4c", 0.2937, 0.25, 0.7375], ["S", "4c", 0.4599, 0.25, 0.2593]], "relaxed_in": "r²SCAN", "starting_structure": "a calculated one from the Materials Project"}, "ground_state": {"method": "r²SCAN", "program": "dft", "energy_above_hull_meV_per_atom": 0, "magnetic_order": "none"}, "notes_on_the_results": {"notes": ["By Löwdin's projections, Cu's d orbitals hold 9.80 electrons, and dxy + dx²−y² − (dxz + dyz)/2 − dz² is 0.00, with z along the axis of Vzz. These counts move charge from anions to cations, so they compare only between sites with like neighbours, and to about 0.03 electron. A positive imbalance makes Vzz more positive, but uneven p orbitals, which aren't counted, often outweigh it.", "Where the asymmetry is near 1, Vzz's sign and axis say little.", "The remaining notes are on the crystal's structure and ground state.", "The crystal's relaxation began in space group P2_12_12_1 with 16 atoms in the primitive cell, and ended within 0.03 Å of the higher symmetry of space group Pnma."]}, "run_times": {"this_property": ["r²SCAN single point with electric field gradients (16 atoms, 112 k-points): 47 s on 4 vCPUs (AMD EPYC).", "r²SCAN single point (16 atoms, 112 k-points): 62 s on 4 vCPUs (AMD EPYC).", "Together these used 7.3 vCPU-minutes."]}}